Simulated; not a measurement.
{"formula": "V5Ru4Ir", "space_group": "P4/mmm", "property": "optical response and colour of a metal", "method": {"name": "r²SCAN", "program": "dft", "known_error": "In our tests on 21 metals, its reflectance near 633 nm missed the measured one by 4 percentage points in the median, but by 19 to 28 in copper, TiN and AuAl₂, and in an earlier test by 38 in VN."}, "notes": ["The spectrum is that of independent particles, without local fields or spin–orbit coupling. The free electrons' damping isn't calculated, but taken as 0.1 eV. The transitions between bands are smeared by 0.1 eV, and their lifetimes, which would smooth peaks and dips, are left out.", "A reflectance is a flat surface's at normal incidence, and the colour is that of its mirror reflection in daylight. They and ε are means over polarisations. The film is free-standing and has that mean ε, and the sunlight is AM1.5G. The sphere is far smaller than the wavelength, and a value for a range is a mean over photon energy.", "These are the figures of the magnetic order that is given, and can change much with that order. The plasma energy and colour can be far off if the moments are false.", "The lowest plasmon is taken as the first energy at which ε₁ rises through zero with an ε₂ under 2, or under 5 if that zero is sharp. The strongest peak of energy loss can lie far higher. Over 8 eV ε₁ often grazes zero, so the plasmon can be many eV wide, and another zero could have counted. Its energy hasn't been tested against measurement.", "The remaining notes are on the crystal's structure and ground state.", "r²SCAN can give a metal moments that are too large, or that the real one lacks, and can choose the wrong order."], "caution": "The crystal's structure or ground state is in some doubt; see the notes after the results.", "structure": {"cell": {"a": 2.898, "c": 16.156}, "sites": [["V", "1a", 0, 0, 0], ["V", "2g", 0, 0, 0.195], ["V", "2g", 0, 0, 0.3931], ["Ru", "2h", 0.5, 0.5, 0.0978], ["Ru", "2h", 0.5, 0.5, 0.2864], ["Ir", "1d", 0.5, 0.5, 0.5]], "relaxed_in": "r²SCAN", "starting_structure": "a calculated one from the Alexandria database"}, "values": {"unscreened_plasma_energy_of_free_electrons_eV": 4.47, "least_unscreened_plasma_energy_over_polarisations_eV": 2.84, "polarisation_of_plasmon_and_onset": "across c", "lowest_plasmon_eV": 10.91, "interband_onset_eV": null, "reflectance_percent": {"450 nm": 63, "550 nm": 61, "633 nm": 60, "650 nm": 60}, "permittivity_at_633_nm": {"ε1": 8.8, "ε2": 37}, "interband_ε2": {"0.5 eV": 105, "0.75 eV": 69, "1 eV": 48, "1.25 eV": 37, "1.5 eV": 37, "2 eV": 37, "3 eV": 34, "5 eV": 12}, "colour_CIELAB": {"L*": 82, "a*": 1, "b*": -1, "C*": 1}, "sunlight_absorbed_by_an_opaque_piece_percent": 36, "daylight_through_a_10_nm_film_percent": 11, "width_of_hyperbolic_range_eV": 0.0, "absorption_of_a_small_sphere_in_water_um2_per_um3": {"400 to 700 nm": 7.0, "700 to 1350 nm": 3.4}, "mean_interband_ε2_from_800_to_2500_nm": 55}, "ground_state": {"method": "r²SCAN", "program": "dft", "energy_above_hull_meV_per_atom": 82, "magnetic_order": "ferrimagnetic", "kind_of_order_is_decided_in_this_method": false}, "notes_on_the_results": {"notes": ["The free electrons' plasma energy is 4.47 eV (5.1 across c and 2.8 along c). The plasmon is given for light polarised across c, where the crystal conducts best. That polarisation's ε₁ first rises through zero at 1.19 eV, but with an ε₂ of 37 that is too damped to count as a plasmon. The lowest zero that is sharp, or has little loss, is the plasmon at 10.91 eV.", "For light polarised across c, the ε₂ of the transitions between bands is already over 1 at 0.3 eV, the lowest energy that is looked at, so no onset is given. A clear window, in which it stays under 1 just above the plasmon, is looked for only where the plasmon lies under 5 eV.", "At 633 nm, depending on the polarisation, it reflects 61% across c and 59% along c, a contrast of 2 points.", "The absorption of a small sphere of it in water has no strong, clear peak between 0.5 and 5 eV, but rises to 34 μm² per μm³ by 5 eV. The sphere's plasmon needs ε₁ near −3.5 and a small ε₂.", "From 0.3 eV, the lowest energy that is looked at, to 0.59 eV, ε₁ is negative for one polarisation and positive for another, and that is the widest of several such stretches. But to count as hyperbolic it has to be larger in size than ε₂ in both, and no such range is 0.05 eV wide. Within that stretch it comes nearest at 0.40 eV, where ε is −100 + 128i across c and 66 + 138i along c.", "The remaining notes are on the crystal's structure and ground state.", "The magnetic order is undecided, since the lowest states are too close to rank with confidence."]}, "run_times": {"this_property": ["r²SCAN single point with independent-particle optics (10 atoms, 676 k-points, 338-point k-mesh for the optics, 170 bands, k·p interpolation between the k-points, spin-polarised): 92 s on 16 vCPUs (Intel Xeon)."]}}